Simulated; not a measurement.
{"formula": "Ba2LaAlS5", "space_group": "Cmc2_1", "property": "spin–orbit splittings at the band edges", "method": {"name": "r²SCAN with spin–orbit coupling", "program": "dft", "known_error": "In our tests on 11 semiconductors with no atom heavier than tellurium, r²SCAN's split-off energies were typically 5% under the measured ones (in Carrier and Wei, arXiv:cond-mat/0403409), while its gaps are usually too narrow, and its spin splittings have had only one test against measurement (Sakano et al., arXiv:1205.3005)."}, "notes": ["The bands, and so the gap, were made self-consistent with spin–orbit coupling, with no atom moved.", "Coordinates of k are in the reciprocal axes of the conventional cell.", "The remaining notes are on the crystal's structure and ground state.", "The gap in r²SCAN+rVV10 is typically 20 to 30% too narrow, by our tests."], "structure": {"cell": {"a": 4.134, "b": 18.128, "c": 13.079}, "sites": [["Ba", "4a", 0, 0.1143, 0], ["Ba", "4a", 0, 0.1282, 0.3484], ["La", "4a", 0, 0.1989, 0.6514], ["Al", "4a", 0, 0.4487, 0.2668], ["S", "4a", 0, 0.0317, 0.6791], ["S", "4a", 0, 0.2954, 0.0054], ["S", "4a", 0, 0.3263, 0.3079], ["S", "4a", 0, 0.35, 0.6723], ["S", "4a", 0, 0.4938, 0.9145]], "relaxed_in": "r²SCAN+rVV10", "starting_structure": "a calculated one from the Alexandria database"}, "values": {"r²SCAN_gap_without_the_coupling_eV": 2.46, "r²SCAN_gap_with_the_coupling_eV": 2.45, "valence_top_at": "Γ", "conduction_bottom_at": "zone-boundary point k = (0, 1, 0)", "valence_spin_splitting_meV": 0, "valence_spin_splitting_coefficient_α_eV_Å": "under 0.05", "conduction_spin_splitting_meV": 0, "conduction_spin_splitting_coefficient_α_eV_Å": "under 0.05"}, "ground_state": {"method": "r²SCAN+rVV10", "program": "dft", "energy_above_hull_meV_per_atom": 45, "magnetic_order": "none"}, "notes_on_the_results": {"notes": ["Without the coupling, neither edge is a threefold level that lies clear of the other bands, so no split-off energy is given.", "Spins at the valence edge: the band's two branches lie within 1 meV of each other. Near Γ they have no splitting that is linear in k, or one with a coefficient under 0.05 eV Å. The fit gives about 0.029, which is too small to be resolved here.", "Spins at the conduction edge: the band's two branches lie within 1 meV of each other. Near the zone-boundary point k = (0, 1, 0) they have no splitting that is linear in k, or one with a coefficient under 0.05 eV Å. The fit gives about 0.014, which is too small to be resolved here."]}, "run_times": {"this_property": ["r²SCAN single point, 2 runs (18 atoms): 21 s (20 k-points) and 44 s (80 k-points) on 4 vCPUs (AMD EPYC).", "r²SCAN single point with band energies (18 atoms, 20 k-points, bands at 48 k-points): 21 s on 16 vCPUs (AMD EPYC).", "r²SCAN single point with band energies (18 atoms, 20 k-points, bands at 8 k-points): 27 s on 4 vCPUs (AMD EPYC).", "r²SCAN+SOC single point with band energies (18 atoms, 20 k-points, with a search for the band edges over many further k-points): 2.5 min on 16 vCPUs (AMD EPYC).", "Together these used 51 vCPU-minutes."]}}